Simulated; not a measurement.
{"material": "amorphous Zr₆₃Al₃₇ oxide", "family": "amorphous high-κ oxides", "design": {"base": "Zr", "second": "Al", "second_percent": 37, "third": null, "third_percent": 0, "fourth": null, "fourth_percent": 0, "nitrogen": 0}, "nominal_atomic_percent": {"Al": 13.14, "O": 64.48, "Zr": 22.38}, "method": "One cell of this glass, which learned potentials quenched from the melt and DFT then relaxed. One cell's values scatter about the glass's. Springs kept the hot anions from pairing. So fast a quench leaves more disorder than a real glass has, and the composition may really crystallise or unmix. VASP then calculated the cells in r²SCAN+rVV10 at one k-point, without spin. A cell counts as relaxed if no force is over 0.15 eV/Å. A learned potential proposes how the ions follow a strain or a field, and directions in which it slides are pinned. That can leave one cell's modulus a fifth too high. The moduli are Voigt's averages, an upper bound. Neighbours are counted within 1.32 times the cation's usual distance to its three nearest anions, and their means are over the cations. The mean bond length averages each kind of bond's median. The formation energy is from the elements' crystals and molecules, whose runs had their own cutoff and k-meshes, with no correction. The electrons' responses are plain r²SCAN's. The spectrum is of independent electrons on a finer mesh, with the empty bands raised by HSE06's shift. Tauc's line is fitted where α is 30,000 to 200,000 per cm, and no gap is given where it ends well below the cells' lowest transitions. The index is at 633 nm, from ε∞ in a finite field, with that spectrum's dispersion.", "check_against_measurements": {"summary": "Against measurements on dense films and bulk glasses of oxides and oxynitrides, this method's mean error, and its root-mean-square error in a change, were: density 1% low and 5% (45 cases); Young's modulus 18% low and 21% (29 cases); index 1% high and 3% (34 cases); dielectric constant κ 3% low and 37% (76 cases); Tauc gap 13% low and 23% (31 cases, and 1 with no value). Over amorphous materials of all sorts, they were 1% high and 2% for 50 bond lengths, and 1% high and 13% for 53 coordination numbers. No formation energy or thermal conductivity was compared.", "properties": {"density": {"bar": "met", "least_change_taken_as_resolved": "12%"}, "Young's modulus": {"bar": "missed, with an error in a change of 21% (23% among films), against a bar of 11% and 64% for predicting no change", "least_change_taken_as_resolved": "26%"}, "refractive index": {"bar": "missed, with an error in a change of 4.1% among films, against a bar of 3.5% and 19% for predicting no change", "least_change_taken_as_resolved": "7%"}, "dielectric constant κ": {"bar": "missed, with an error in a change of 37% (45% among films), against a bar of 15% and 90% for predicting no change", "least_change_taken_as_resolved": "57%"}, "Tauc gap": {"bar": "missed, with an error in a change of 23%, against a bar of 9% and 39% for predicting no change", "least_change_taken_as_resolved": "26%"}, "mean bond length": {"bar": "missed, with an error in a change of 2.7% among films, against a bar of 2% and 22% for predicting no change", "least_change_taken_as_resolved": "4%"}, "mean coordination number": {"bar": "missed, with an error in a change of 13% (15% among films), against a bar of 10% and 69% for predicting no change", "least_change_taken_as_resolved": "17%"}}}, "known_limit": "In the comparison with measurements, five of nine films with much La or Zr had a calculated κ of 1.6 to 1.8 times the measured one, though two of LaLuO₃ had a third too little. So a rise in κ that comes from adding either may not be real.", "atoms_in_the_cell": {"Al": 12, "O": 62, "Zr": 22}, "density_g_per_cm3": 4.755, "youngs_modulus_gpa": 126.275, "mean_coordination": 5.735, "mean_bond_length_angstrom": 2.033, "formation_energy_ev_per_atom": -3.512, "static_dielectric_constant": 17.484, "refractive_index": 2.026, "tauc_gap_ev": 5.487, "bulk_modulus_gpa": 117.832, "shear_modulus_gpa": 47.781, "electronic_dielectric_constant": 3.985, "hse06_gap_between_levels_at_gamma_ev": 5.231, "failures": [], "structure_from_the_learned_potential": {"cubic_cell_side_angstrom": 10.513, "positions_angstrom": {"Al": [[2.548, 3.527, 9.899], [1.115, 0.957, 0.952], [5.16, 5.101, 8.253], [5.746, 8.158, 7.182], [2.089, 0.99, 5.067], [3.14, 1.432, 7.77], [6.571, 5.907, 5.559], [9.165, 0.499, 5.001], [8.553, 3.815, 5.222], [7.659, 2.946, 8.073], [6.731, 4.056, 2.369], [10.335, 4.587, 0.599]], "O": [[6.799, 4.351, 8.635], [5.512, 6.41, 9.609], [2.025, 0.011, 7.817], [6.828, 4.179, 5.558], [2.252, 1.757, 3.469], [7.646, 0.114, 4.11], [2.308, 6.402, 0.198], [2.803, 7.117, 5.493], [2.303, 4.202, 4.101], [7.224, 8.868, 6.47], [5.046, 4.582, 2.709], [4.472, 1.148, 8.831], [8.159, 10.446, 1.365], [5.698, 10.141, 0.854], [2.758, 7.165, 8.208], [10.291, 0.146, 0.031], [5.905, 6.434, 7.118], [2.321, 10.312, 1.392], [7.551, 7.731, 0.064], [0.15, 4.495, 2.311], [8.361, 7.752, 2.67], [0.276, 8.68, 1.977], [0.999, 5.316, 7.167], [7.766, 1.553, 9.255], [5.37, 2.215, 3.941], [10.164, 4.562, 4.811], [3.627, 9.049, 10.091], [9.124, 0.328, 6.834], [8.887, 3.82, 10.448], [7.977, 4.683, 3.426], [0.603, 8.33, 9.942], [5.782, 7.07, 4.47], [0.341, 6.929, 4.247], [10.485, 2.027, 1.752], [6.705, 1.801, 6.993], [0.929, 4.442, 9.732], [6.603, 5.05, 0.929], [7.332, 2.432, 1.873], [8.943, 3.514, 7.016], [5.53, 9.486, 3.504], [8.788, 9.293, 8.791], [4.487, 8.9, 6.265], [4.507, 4.225, 6.807], [0.296, 0.463, 4.249], [9.224, 6.496, 8.427], [4.472, 7.382, 1.482], [9.563, 6.216, 0.772], [2.38, 9.705, 5.005], [2.504, 8.036, 3.016], [8.206, 6.668, 5.42], [9.393, 9.009, 4.976], [2.356, 2.92, 8.178], [3.587, 1.45, 6.053], [2.967, 3.993, 1.185], [10.398, 1.85, 8.727], [4.646, 1.73, 1.613], [9.062, 2.275, 4.519], [2.252, 1.849, 10.481], [4.048, 4.428, 9.513], [5.95, 9.144, 8.612], [0.483, 8.414, 7.163], [1.035, 2.298, 5.83]], "Zr": [[1.541, 5.595, 5.242], [0.474, 3.299, 7.483], [5.559, 8.302, 0.005], [8.769, 1.741, 0.553], [7.414, 8.563, 4.227], [0.029, 10.424, 8.45], [5.282, 2.711, 5.893], [4.423, 5.449, 0.789], [0.725, 8.943, 3.9], [3.936, 0.53, 0.124], [0.409, 2.847, 3.701], [7.315, 0.025, 7.938], [9.435, 6.003, 3.084], [9.247, 8.75, 0.632], [6.313, 0.706, 2.536], [2.276, 8.251, 0.973], [4.099, 8.252, 4.209], [7.769, 5.719, 9.961], [2.592, 8.654, 6.992], [9.07, 7.856, 6.947], [1.075, 6.526, 9.018], [3.677, 3.07, 2.826]]}}, "structure_relaxed_by_dft": {"cubic_cell_side_angstrom": 10.508, "positions_angstrom": {"Al": [[2.548, 3.527, 9.895], [1.117, 0.956, 0.954], [5.156, 5.102, 8.253], [5.741, 8.151, 7.179], [2.09, 0.989, 5.062], [3.135, 1.435, 7.765], [6.567, 5.898, 5.556], [9.158, 0.494, 5.003], [8.55, 3.817, 5.222], [7.65, 2.942, 8.074], [6.735, 4.057, 2.367], [10.336, 4.593, 0.603]], "O": [[6.796, 4.352, 8.635], [5.496, 6.407, 9.607], [2.023, 0.016, 7.822], [6.828, 4.173, 5.562], [2.247, 1.751, 3.461], [7.646, 0.111, 4.106], [2.326, 6.404, 0.188], [2.783, 7.127, 5.477], [2.315, 4.2, 4.091], [7.221, 8.863, 6.467], [5.052, 4.575, 2.714], [4.474, 1.148, 8.82], [8.15, 10.447, 1.351], [5.695, 10.136, 0.844], [2.791, 7.16, 8.193], [10.294, 0.149, 0.031], [5.905, 6.429, 7.115], [2.326, 10.312, 1.401], [7.54, 7.729, 0.067], [0.152, 4.495, 2.315], [8.348, 7.759, 2.664], [0.261, 8.69, 1.982], [1.0, 5.32, 7.165], [7.757, 1.555, 9.251], [5.365, 2.203, 3.939], [10.164, 4.556, 4.821], [3.615, 9.04, 10.091], [9.123, 0.321, 6.832], [8.889, 3.823, 10.439], [7.982, 4.671, 3.432], [0.609, 8.32, 9.939], [5.78, 7.061, 4.472], [0.335, 6.923, 4.236], [10.482, 2.027, 1.749], [6.706, 1.795, 6.99], [0.934, 4.451, 9.73], [6.6, 5.048, 0.929], [7.332, 2.438, 1.867], [8.934, 3.511, 7.017], [5.524, 9.485, 3.499], [8.786, 9.287, 8.789], [4.489, 8.888, 6.25], [4.508, 4.218, 6.814], [0.291, 0.463, 4.243], [9.217, 6.488, 8.428], [4.482, 7.376, 1.508], [9.545, 6.209, 0.789], [2.375, 9.709, 5.005], [2.488, 8.033, 3.011], [8.2, 6.662, 5.404], [9.388, 9.003, 4.98], [2.35, 2.921, 8.174], [3.579, 1.453, 6.049], [2.961, 3.989, 1.183], [10.389, 1.86, 8.734], [4.644, 1.732, 1.603], [9.058, 2.272, 4.526], [2.248, 1.846, 10.468], [4.054, 4.415, 9.51], [5.941, 9.13, 8.611], [0.494, 8.392, 7.166], [1.039, 2.292, 5.83]], "Zr": [[1.537, 5.591, 5.232], [0.47, 3.303, 7.477], [5.549, 8.295, 0.012], [8.769, 1.758, 0.541], [7.409, 8.562, 4.227], [0.03, 10.424, 8.451], [5.283, 2.704, 5.893], [4.421, 5.445, 0.793], [0.725, 8.941, 3.9], [3.932, 0.53, 0.121], [0.4, 2.835, 3.696], [7.305, 0.017, 7.94], [9.424, 6.011, 3.075], [9.227, 8.759, 0.635], [6.308, 0.706, 2.528], [2.253, 8.251, 0.973], [4.105, 8.237, 4.186], [7.767, 5.721, 9.954], [2.592, 8.654, 6.98], [9.073, 7.841, 6.943], [1.101, 6.523, 8.998], [3.678, 3.067, 2.829]]}}, "run_times": ["melt and quench on the learned potential PET-MAD-S 1.6 (with VASP's single points, to correct its pressure), 6 runs (96 to 104 atoms): 3,573 to 8,776 s each on 4 vCPUs (AMD EPYC, Intel Xeon).", "r²SCAN+rVV10 relaxation in VASP, 6 runs (96 to 104 atoms): 202 to 732 s each on 16 vCPUs (AMD EPYC, Intel Xeon).", "r²SCAN response to a field in VASP, 4 runs (96 to 104 atoms): 701 to 1,409 s each on 16 vCPUs (AMD EPYC, Intel Xeon).", "r²SCAN+rVV10 force constants in VASP, 4 runs (96 to 104 atoms): 381 to 858 s each on 16 vCPUs (AMD EPYC, Intel Xeon).", "r²SCAN+rVV10 elastic constants in VASP, with no result: 1,328 s on 16 vCPUs (AMD EPYC).", "HSE06 levels in VASP, 4 runs (96 to 104 atoms): 124 to 295 s each on 16 vCPUs (AMD EPYC, Intel Xeon).", "r²SCAN optical spectrum in VASP, 4 runs (96 to 104 atoms): 446 to 793 s each on 16 vCPUs (AMD EPYC, Intel Xeon).", "r²SCAN+rVV10 elastic constants in VASP, 5 runs (96 to 104 atoms): 562 to 901 s each on 16 vCPUs (AMD EPYC, Intel Xeon)."]}